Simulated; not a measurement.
{"material": "amorphous Hf₇₁Al₁₆Ta₈Zr₅ oxide", "nominal_atomic_percent": {"Al": 5.41, "Hf": 23.99, "O": 66.22, "Ta": 2.7, "Zr": 1.69}, "how_its_cells_were_made": "The learned potential PET-MAD-S 1.6 cooled 6 melts of about 100 atoms (starting temperature 3900 to 4400 K) at 86 to 97 K/ps, with its pressure corrected to DFT's, to 45% of their starting temperature, and then to 300 K in a few ps. VASP, in r²SCAN+rVV10 without spin, then relaxed each glass's atoms and volume at 0 K. Springs kept the hot anions from pairing. So fast a quench leaves more disorder than a real glass has, and the composition may really crystallise or unmix.", "cell": "Number 1 of 6. One cell's values scatter about the glass's.", "atoms_in_the_cell": {"Al": 5, "Hf": 24, "O": 67, "Ta": 3, "Zr": 2}, "structure": {"method": "A learned potential's quench, last relaxed in r²SCAN+rVV10 by our DFT code.", "cubic_cell_side_angstrom": 10.58, "positions_angstrom": {"Al": [[4.5, 0.35, 9.82], [5.75, 0.35, 1.66], [0.53, 5.72, 7.8], [7.25, 3.35, 5.9], [2.7, 7.96, 6.24]], "Hf": [[5.1, 0.84, 6.62], [1.79, 8.35, 2.93], [10.47, 3.05, 7.01], [8.76, 0.57, 5.57], [4.99, 2.33, 3.68], [5.02, 7.75, 0.84], [10.37, 6.02, 4.28], [0.19, 10.13, 0.48], [1.04, 0.21, 7.75], [5.58, 8.36, 7.83], [5.81, 5.18, 8.72], [2.43, 8.17, 9.5], [2.54, 2.58, 1.2], [1.55, 5.68, 0.76], [10.4, 3.01, 10.31], [8.71, 7.45, 9.8], [2.91, 5.04, 5.8], [8.13, 5.9, 6.88], [0.38, 3.09, 3.54], [5.61, 5.73, 4.18], [7.94, 8.51, 2.81], [8.21, 0.04, 8.73], [3.08, 3.3, 8.63], [8.42, 5.28, 1.59]], "O": [[2.81, 9.14, 4.83], [9.07, 9.91, 1.68], [7.74, 6.05, 8.87], [8.85, 9.45, 6.92], [6.35, 7.61, 3.95], [1.16, 6.41, 2.65], [4.02, 9.32, 10.52], [9.86, 5.88, 0.38], [0.81, 1.44, 0.79], [9.15, 1.18, 10.24], [3.18, 4.55, 1.58], [3.84, 1.33, 5.01], [2.61, 0.32, 6.67], [8.95, 7.14, 5.45], [2.25, 2.11, 3.2], [6.23, 6.7, 6.93], [4.94, 10.29, 8.29], [4.26, 4.13, 4.6], [1.14, 8.46, 0.96], [7.2, 4.96, 5.13], [7.18, 0.73, 7.11], [5.34, 7.04, 9.51], [6.14, 9.2, 1.97], [6.73, 4.78, 0.3], [1.62, 10.06, 9.53], [1.46, 6.59, 6.28], [1.77, 3.88, 10.17], [9.7, 1.12, 7.6], [3.86, 6.75, 5.18], [7.57, 7.3, 0.9], [6.19, 4.06, 2.92], [6.79, 1.43, 2.58], [1.21, 2.11, 8.45], [3.56, 7.96, 7.79], [4.58, 0.29, 2.99], [3.34, 1.65, 10.11], [6.26, 2.1, 5.22], [10.03, 4.16, 8.69], [9.95, 4.96, 6.29], [7.97, 9.9, 4.26], [1.36, 10.32, 3.09], [5.21, 6.13, 2.11], [3.16, 6.89, 0.36], [1.32, 6.46, 9.27], [8.84, 2.63, 5.76], [7.08, 4.07, 7.49], [9.68, 9.28, 9.55], [9.6, 1.55, 3.49], [6.1, 0.62, 10.57], [8.84, 3.28, 1.04], [0.2, 10.31, 5.66], [4.53, 4.13, 9.93], [0.38, 8.07, 4.44], [9.46, 4.48, 3.32], [8.97, 6.82, 2.9], [9.78, 7.04, 7.83], [3.75, 8.19, 2.57], [5.31, 9.38, 5.96], [0.75, 3.77, 1.65], [0.95, 2.09, 5.42], [4.47, 2.27, 7.72], [1.32, 4.57, 4.53], [1.23, 8.71, 7.38], [4.09, 4.88, 7.52], [7.26, 8.82, 8.97], [1.66, 4.26, 7.3], [4.62, 2.49, 1.64]], "Ta": [[5.12, 4.37, 1.25], [10.24, 8.37, 6.26], [2.03, 0.6, 4.7]], "Zr": [[8.56, 1.4, 1.83], [4.89, 9.07, 3.99]]}}, "density": {"method": "The volume that VASP's r²SCAN+rVV10 gave after the learned potential's quench.", "known_error": "It was 4% from the measured density (root mean square) in 45 oxide glasses and dense films.", "g_per_cm3": 8.71}, "thermal_conductivity": {"method": "Calculated by the harmonic theory of Allen and Feldman, in r²SCAN+rVV10 without spin, by our plane-wave PAW DFT code. That relaxed the cell's atoms again at its volume, to 0.003 eV/Å, and found its force constants by perturbation theory, at 500 eV and Γ. They were interpolated to 4×4×4 wavevectors, with the long-ranged forces of the Born charges. A mode's diffusivity sums its couplings to the others by the heat flux, and we gave that sum's delta function a Gaussian's standard deviation of 1.2 meV, which is four spacings of the lower half of the modes. The modes have Bose–Einstein statistics, and the structure is frozen at every temperature. Anharmonicity, the long free paths of sound waves, any electrons' heat and a film's interfaces are left out.", "known_error": "It usually reads low, and it failed its check on films. For about 55 bulk oxide glasses at room temperature, it gave a median 0.8 of the measured value, and 0.65 to 1.1 for eight in ten. About a quarter of those were measured as diffusivities, which we multiplied by our own heat capacities. For 19 oxide and nitride films the median was 0.8 too, but that range was 0.5 to 1.6, and it predicted the changes between one laboratory's films no better than assuming none. In–Zn and In–Ga–Zn oxides read 0.45 to 0.75, and no oxide of Hf or Zr could be checked. Other temperatures are nearly unchecked, and the cold values can be much lower still, as Si₃N₄'s was at 100 K.", "at_300_k_w_per_m_k": 0.874, "along_x_y_and_z_at_300_k_w_per_m_k": [0.799, 0.947, 0.878], "by_temperature_w_per_m_k": {"100 K": 0.41, "150 K": 0.576, "200 K": 0.707, "250 K": 0.804, "300 K": 0.874, "400 K": 0.964, "500 K": 1.01, "600 K": 1.05}}, "dielectric_response": {"method": "Perturbation theory in r²SCAN+rVV10 by our DFT code, on a shifted 2×2×2 mesh, with the ions' part from the harmonic modes at Γ. One soft mode can dominate that part in a cell.", "known_error": "These weren't themselves checked against measurements. In 356 oxide cells both constants were a median 2% above those of a method in VASP, whose static constant erred by about 25% against measured oxides. That one was 1.6 to 1.8 times too high for five of nine films with much La or Zr, and only 0.4 to 0.6 of the four highest measured constants, those of Nb₂O₅, SrTa₂O₆, LaLuO₃ and a bismuth borate.", "electronic_dielectric_constant": 4.41, "static_dielectric_constant": 19.3, "mean_born_charges_e": {"Al": 3.06, "Hf": 5.06, "O": -2.45, "Ta": 5.77, "Zr": 4.9}}, "run_times": ["r²SCAN+rVV10 relaxation, perturbation theory with a field and Allen–Feldman sums in our DFT code (101 atoms): 763 s on 16 vCPUs (AMD EPYC)."]}